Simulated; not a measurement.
{"formula": "Cs3RbV2Br9", "space_group": "C2/m", "property": "Bader charges", "method": {"name": "r²SCAN+U+rVV10 (U = 1 eV on V), with Bader's analysis of the density", "program": "our DFT code", "known_error": "In our tests on over 100 crystals, our DFT code's and VASP's mean charges of an element differed by 0.01 e in the median, and by about 0.3 e at most, in perchlorates, where our DFT code's match a calculation with all the electrons."}, "notes": ["A Bader charge is not an oxidation state: in a salt it's usually smaller, and in an alloy it also counts how the atoms share the space.", "Our own script averages the atoms' charges, and gives any maximum of the density on a bond between two like atoms of a non-metal or metalloid to those atoms.", "The remaining notes are on the crystal's structure and ground state.", "In our tests on five chlorides and bromides, the gap in r²SCAN with a U was up to 1.5 eV too narrow.", "r²SCAN+U+rVV10 can choose the wrong magnetic order, or give one to a crystal that really has none.", "With a U, an order of the d orbitals can distort a crystal far more than it really does."], "structure": {"cell": {"a": 13.169, "b": 7.695, "c": 10.323, "beta": 90.4}, "sites": [["Cs", "2a", 0, 0, 0], ["Cs", "4i", 0.3321, 0, 0.2994], ["Rb", "2c", 0, 0, 0.5], ["V", "4i", 0.3354, 0, 0.8504], ["Br", "2b", 0, 0.5, 0], ["Br", "4e", 0.25, 0.25, 0], ["Br", "4i", 0.1765, 0, 0.7138], ["Br", "8j", 0.0871, 0.2641, 0.2886]], "relaxed_in": "r²SCAN+U+rVV10 (U = 1 eV on V)", "starting_structure": "a calculated one from the Alexandria database"}, "values": {"mean_charges_e": {"Cs": 0.86, "Rb": 0.83, "V": 1.53, "Br": -0.72}, "mean_basin_volumes_Å3": {"Cs": 39.8, "Rb": 26.7, "V": 11.3, "Br": 38.2}}, "ground_state": {"method": "r²SCAN+U+rVV10", "program": "our DFT code", "energy_above_hull_meV_per_atom": 73, "magnetic_order": "antiferromagnetic"}, "notes_on_the_results": {"notes": ["The basins leave out 2% of the cell, where the density is under 0.001 electrons per bohr³.", "The remaining notes are on the crystal's structure and ground state.", "The crystal's relaxation began in space group P-3m1 with 15 atoms in the primitive cell, and didn't keep that symmetry."]}, "run_times": {"this_property": ["Our DFT code, r²SCAN+U+rVV10 single point with Bader charges (30 atoms, 144 k-points, spin-polarised): 4.8 min on 16 vCPUs (Intel Xeon)."]}}